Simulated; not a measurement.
{"formula": "ScPt2Al2", "space_group": "P2_1/m", "property": "optical response and colour of a metal", "method": {"name": "r²SCAN", "program": "dft", "known_error": "In our tests on 21 metals, its reflectance near 633 nm missed the measured one by 4 percentage points in the median, but by 19 to 28 in copper, TiN and AuAl₂, and in an earlier test by 38 in VN."}, "notes": ["The spectrum is that of independent particles, without local fields or spin–orbit coupling. The free electrons' damping isn't calculated, but taken as 0.1 eV. The transitions between bands are smeared by 0.1 eV, and their lifetimes, which would smooth peaks and dips, are left out.", "A reflectance is a flat surface's at normal incidence, and the colour is that of its mirror reflection in daylight. They and ε are means over polarisations. The film is free-standing and has that mean ε, and the sunlight is AM1.5G. The sphere is far smaller than the wavelength, and a value for a range is a mean over photon energy.", "The lowest plasmon is taken as the first energy at which ε₁ rises through zero with an ε₂ under 2, or under 5 if that zero is sharp. The strongest peak of energy loss can lie far higher. Over 8 eV ε₁ often grazes zero, so the plasmon can be many eV wide, and another zero could have counted. Its energy hasn't been tested against measurement."], "structure": {"cell": {"a": 4.851, "b": 4.436, "c": 8.236, "beta": 103.08}, "sites": [["Sc", "2e", 0.1707, 0.25, 0.2733], ["Pt", "2e", 0.1198, 0.25, 0.9121], ["Pt", "2e", 0.6908, 0.25, 0.5217], ["Al", "2e", 0.2361, 0.25, 0.634], ["Al", "2e", 0.6442, 0.25, 0.9773]], "relaxed_in": "r²SCAN", "starting_structure": "a calculated one from the Alexandria database"}, "values": {"unscreened_plasma_energy_of_free_electrons_eV": 3.2, "least_unscreened_plasma_energy_over_polarisations_eV": 1.96, "polarisation_of_plasmon_and_onset": "in the direction in which the crystal conducts best", "lowest_plasmon_eV": 16.9, "interband_onset_eV": null, "reflectance_percent": {"450 nm": 45, "550 nm": 51, "633 nm": 53, "650 nm": 54}, "permittivity_at_633_nm": {"ε1": 0.67, "ε2": 20}, "interband_ε2": {"0.5 eV": 27, "0.75 eV": 31, "1 eV": 27, "1.25 eV": 25, "1.5 eV": 25, "2 eV": 19, "3 eV": 11, "5 eV": 11}, "colour_CIELAB": {"L*": 77, "a*": -1, "b*": 6, "C*": 6}, "sunlight_absorbed_by_an_opaque_piece_percent": 47, "daylight_through_a_10_nm_film_percent": 25, "width_of_hyperbolic_range_eV": 0.0, "absorption_of_a_small_sphere_in_water_um2_per_um3": {"400 to 700 nm": 17, "700 to 1350 nm": 4.9}, "mean_interband_ε2_from_800_to_2500_nm": 27}, "ground_state": {"method": "r²SCAN", "program": "dft", "energy_above_hull_meV_per_atom": 82, "magnetic_order": "none"}, "notes_on_the_results": {"notes": ["The free electrons' plasma energy is 3.20 eV (4.1 along b, 3.1 at 4° from a and 2.0 nearly perpendicular to the ab plane). The plasmon is given for light polarised in the direction in which the crystal conducts best. That polarisation's ε₁ first rises through zero at 0.86 eV, but with an ε₂ of 23 that is too damped to count as a plasmon. The lowest zero that is sharp, or has little loss, is the plasmon at 16.90 eV.", "For light polarised in the direction in which the crystal conducts best, the ε₂ of the transitions between bands is already over 1 at 0.3 eV, the lowest energy that is looked at, so no onset is given. A clear window, in which it stays under 1 just above the plasmon, is looked for only where the plasmon lies under 5 eV.", "At 633 nm, by axis, ε is −2.1 + 23i at 13° from a, 1.8 + 17i along b and 2.3 + 20i at 27° from c. Depending on the polarisation, the reflectance runs from 50 to 57%, a contrast of 8 points by the unrounded values.", "The absorption of a small sphere of it in water has no strong, clear peak between 0.5 and 5 eV, but rises to 43 μm² per μm³ by 5 eV. The sphere's plasmon needs ε₁ near −3.5 and a small ε₂.", "From 1.77 eV to 3.26 eV, ε₁ is negative for one polarisation and positive for another, and that is the widest of several such stretches. But to count as hyperbolic it has to be larger in size than ε₂ in both, and no such range is 0.05 eV wide. Within that stretch it comes nearest at 2.84 eV, where ε is −2.8 + 12i nearly perpendicular to the bc plane and 3.1 + 12i at 6° from c."]}, "run_times": {"this_property": ["r²SCAN single point with independent-particle optics (10 atoms, 360 k-points, 180-point k-mesh for the optics, 136 bands, k·p interpolation between the k-points): 41 s on 16 vCPUs (AMD EPYC)."]}}